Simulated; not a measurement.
{"step": "CH3C(C)CH* → CH3CC* + CH*", "face": "Ni(111)", "about": "Part of a network of reactions for the thermal atomic layer deposition of Ni on itself. The slab was cut from the crystal at rev-vdW-DF2's lattice (a = 3.497 Å), and is 6.1 Å thick, with its lowest 50% of atoms held. It's a magnet in rev-vdW-DF2, with up to 0.7 μB on an atom, and the learned potentials that proposed its structures take no spin. In rev-vdW-DF2's tests of this slab with Cl, CO and an adatom, a finer k-mesh than the energies' moved an energy of adsorption by up to 0.01 eV (0.8%), a wider cell (where the site was the same) by 0.007 eV (0.4%), and more held layers by 0.01 eV (0.6%), where the percentages are of those energies' mean size. r²SCAN+rVV10 makes the clean slab a stronger magnet than rev-vdW-DF2 does (0.81 μB an atom against 0.65), and can stand apart on it: counted from CH₄ and H₂, it puts a C atom 0.48 eV higher, against at most 0.13 on the pure metals without spin.", "method": "Plane-wave PAW DFT in our DFT code. rev-vdW-DF2 made the structures and vibrations, from starts that learned potentials proposed, and r²SCAN+rVV10, optB88-vdW and RPBE are single points on those structures. optB88-vdW is close kin to rev-vdW-DF2, so their agreement shows little, and RPBE has no dispersion, so it binds large fragments too weakly. A star marks what is adsorbed. Each fragment is alone in its cell on a clean face, where a film that grows is crowded and rough. Energies are electronic, with no zero-point energy unless they say so. The slab is Ni64, with its lowest 32 atoms held, in a cell of 0.85 nm² by 22.5 Å, with a dipole correction. Its k-mesh is 2×2 shifted for structures and 3×3 shifted for energies, which are extrapolated from a Gaussian smearing of 0.2 eV. Each energy had a search for lower electronic states. rev-vdW-DF2's also tested for a magnet, and the other methods have spin only where it found one. Wavenumbers are with the slab held still, so by the reduced mass the stretch of a bond to one of its atoms is too low, by up to about half where that atom is much the lighter. Reactants and products are each at their lowest found, and apart, from runs that aren't among those timed here. Atoms count as bonded within 1.22 times the sum of their covalent radii plus 0.1 Å, and hollows of different stacking aren't told apart.", "search": "The learned potential PET-MAD began 18 scans and 40 guesses with the bonds half made, and refined the lowest, which it also tried at 24 other places. Another learned potential climbed from 32 copies of the lowest tops. DFT tried 4 of the lowest paths, and a lower one may exist. Moves between sites and conformers are taken to be faster than the step. One calculator jumped between all these structures, which is the likely cause of any warning on its trajectory's energy.", "known_errors": ["Against 15 barriers of small molecules on Ru, Rh, Ir and NiAl, derived from measurements (three are those of functionals that match molecular beams, one of them RPBE), the mean absolute error was 0.41 eV (46% of the mean size) in rev-vdW-DF2, 0.50 (55%) in r²SCAN+rVV10, 0.35 (39%) in optB88-vdW and 0.16 (18%) in RPBE. On average rev-vdW-DF2 put the 7 from the gas 0.56 eV (77%) too low, the 5 splittings on the surface 0.29 eV (31%) too low and the 3 recombinations 0.28 eV (22%) too high. In rev-vdW-DF2, 29 differences between them of over 0.2 eV (0.87 on average) were 58% off, and 86% had the right sign. So rev-vdW-DF2 missed our pass mark (0.2 eV and 25%, with differences under 50% off and 85% right in sign). RPBE met it. Trends between faces are barely tested. No measured case had a halogen, a precursor or a large ligand, or was on Mo or a silicide.", "A random 162 steps were searched again on PET-MAD alone, about three times as hard and from another seed. In rev-vdW-DF2 its top was over 0.1 eV lower (about 14% of a typical barrier) in 24, and that much higher in 11. Only 10 of the lower ones were converged saddles that lead to the products, and those were at most 0.5 eV lower.", "As a test of the program alone, VASP made r²SCAN+rVV10 single points on the same structures for 1099 steps of smaller fragments without spin. Its barriers differed from our DFT code's by a mean 0.004 eV (0.6% of their mean size), and by at most 0.03."], "outcome": "The top is a saddle that was converged on DFT's forces, with a negative curvature along its mode. DFT relaxations from its two sides gave the structures before and after it. Those could stop at 0.05 eV/Å, so either may be a shelf and no true minimum.", "top_above_the_reactants_eV": {"rev-vdW-DF2": 0.97, "r²SCAN+rVV10": 0.96, "optB88-vdW": 1.0, "RPBE": 1.04, "range": "0.08 eV, 8% of their mean size (0.04 eV without RPBE)"}, "reaction_energy_eV": {"rev-vdW-DF2": 0.0, "r²SCAN+rVV10": 0.02, "optB88-vdW": 0.02, "RPBE": 0.04, "range": "0.04 eV, of values near zero (0.02 eV without RPBE)", "signs": "too near zero to tell"}, "rates": {"about": "By transition-state theory, at kT/h over the highest in free energy of the top and the two sides, with no tunnelling, diffusion or count of equivalent paths. Where two fragments meet, a constant is per site, and is to be multiplied by both coverages. The adsorbate's atoms vibrate harmonically on a rigid slab, with imaginary modes and those under 50 cm⁻¹ raised to that, which understates the entropy of what is loosely bound.", "°C": [200, 300, 400], "forward": {"rev-vdW-DF2_zero_point_change_to_the_top_eV": -0.07, "rev-vdW-DF2_prefactor_over_the_top_at_300_°C_per_s": "9.3e+12", "log10_rate_constant_per_s": {"rev-vdW-DF2": [3.4, 5.1, 6.3], "r²SCAN+rVV10": [3.4, 5.1, 6.3], "optB88-vdW": [3.0, 4.8, 6.1], "RPBE": [2.5, 4.4, 5.8], "range": [0.9, 0.7, 0.5], "range_without_RPBE": [0.4, 0.3, 0.2]}}, "backward": {"rev-vdW-DF2_zero_point_change_to_the_top_eV": -0.01, "rev-vdW-DF2_prefactor_over_the_top_at_300_°C_per_s": "4.7e+12", "log10_rate_constant_per_s": {"rev-vdW-DF2": [2.5, 4.3, 5.5], "r²SCAN+rVV10": [2.7, 4.5, 5.7], "optB88-vdW": [2.3, 4.1, 5.4], "RPBE": [2.1, 3.9, 5.3], "range": [0.6, 0.6, 0.4], "range_without_RPBE": [0.4, 0.4, 0.3]}}}, "in_rev-vdW-DF2": {"apart": {"CH3C(C)CH*": "C to 3 Ni (×2); C to 1 Ni", "CH*": "C to 3 Ni", "CH3CC*": "C to 3 Ni (×2)"}, "along_the_path": {"before": {"eV_against_the_top_on_the_structures_mesh": -0.97, "parting_C2–C3_Å": 1.44, "bonded": "C to 3 Ni (×2); C to 1 Ni"}, "top": {"eV_against_the_top_on_the_structures_mesh": 0.0, "parting_C2–C3_Å": 2.04, "bonded": "C to 3 Ni (×2); C to 2 Ni"}, "after": {"eV_against_the_top_on_the_structures_mesh": -0.78, "parting_C2–C3_Å": 4.0, "bonded": "C to 3 Ni (×3)"}}, "at_the_top": {"bonds_to_the_slab_Å": {"C1–Ni(s)": [1.83, 1.91, 1.92], "C2–Ni(s)": [2.01, 2.17], "C3–Ni(s)": [1.84, 1.86, 1.94]}, "own_bonds_Å": {"C1–C2": 1.38, "C3–H4": 1.1, "C2–C5": 1.5, "C5–H6": 1.1, "C5–H7": 1.1, "C5–H8": 1.1}, "bader_charge_e": -0.86, "bader_charges_e": {"C1": -0.44, "C2": -0.19, "C3": -0.45, "H4": 0.08, "C5": 0.05, "H6": 0.03, "H7": 0.02, "H8": 0.04}, "work_function_eV": {"clean": 5.33, "with_it": 4.61}, "d_band_centre_of_the_bonded_atoms_when_clean_eV": -1.46, "moment_of_the_cell_μB": {"clean": 41.45, "with_it": 39.08}, "largest_move_of_a_slab_atom_Å": 0.23, "wavenumbers_cm-1": "268i 118 141 163 284 294 332 404 433 545 587 698 850 906 974 1020 1339 1396 1411 1424 2932 2993 3005 3029", "structure_Å": "C1 0.00 0.00 1.20; C2 1.25 -0.32 1.69; C3 1.18 -2.32 1.31; H4 1.10 -2.59 2.37; C5 1.90 -0.08 3.01; H6 2.97 -0.34 2.99; H7 1.41 -0.68 3.80; H8 1.80 0.98 3.27; Ni(s) -0.14 -1.57 0.11; Ni(s) -1.31 0.67 0.12; Ni(s) 1.27 0.76 -0.01; Ni(s) 2.40 -1.42 0.22; Ni(s) 1.17 -3.65 0.04"}}, "run_times": ["a search for a fragment's poses with the learned potential PET-MAD (72 atoms): 619 s on 16 vCPUs (Intel Xeon).", "a search for a step's saddles with the learned potential PET-MAD (72 atoms): 486 s on 16 vCPUs (Intel Xeon).", "rev-vdW-DF2 search for a saddle and its ends in our DFT code, with the learned potential PET-MAD choosing the steps, 2 runs (72 atoms): 1,500 to 1,634 s each on 16 vCPUs (AMD EPYC, Intel Xeon).", "rev-vdW-DF2 relaxation of a slab in our DFT code (64 atoms): 78 s on 16 vCPUs (AMD EPYC).", "rev-vdW-DF2 single point on a slab in our DFT code, with a search for lower electronic states, 3 runs (64 to 72 atoms): 145 to 211 s each on 16 vCPUs (AMD EPYC, Intel Xeon).", "r²SCAN+rVV10 single point on a slab in our DFT code, with a search for lower electronic states, 2 runs (64 to 72 atoms): 426 to 550 s each on 16 vCPUs (AMD EPYC, Intel Xeon).", "optB88-vdW single point on a slab in our DFT code, with a search for lower electronic states, 2 runs (64 to 72 atoms): 158 to 312 s each on 16 vCPUs (AMD EPYC, Intel Xeon).", "RPBE single point on a slab in our DFT code, with a search for lower electronic states, 2 runs (64 to 72 atoms): 156 to 316 s each on 16 vCPUs (AMD EPYC, Intel Xeon).", "searches for saddles and their ends with a learned potential, and not DFT (72 atoms): 16 s on one shared H100.", "rev-vdW-DF2 force constants of an adsorbate by finite differences in our DFT code, 2 runs (72 atoms): 478 to 623 s each on 16 vCPUs (AMD EPYC)."]}